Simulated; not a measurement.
{"formula": "ZrC", "space_group": "Fm-3m", "property": "sound speeds, the Debye temperature, and rough estimates of the thermal conductivity", "method": {"name": "Christoffel's equation for sound, starting from the crystal as relaxed in r²SCAN", "program": "VASP 6.6.1", "run_in": "r²SCAN", "by_quantity": ["Debye temperature, longitudinal speed of sound, transverse speed of sound: r²SCAN, from the elastic constants"], "in_general": "The elastic constants, from strained cells in the ground state's own method, give the speeds and the Debye temperature. Cahill's model gives the conductivity of a glass, and Slack's formula a rough one for the crystal, with no scattering calculated and the anharmonicity guessed from Poisson's ratio. In our test on 51 measured crystals, with r²SCAN's elastic constants, Slack's was typically off by a factor of 2.6, either way. The ground state's own program gives the stresses. Our own scripts fit the elastic constants to them, and apply the published formulas."}, "values": {"longitudinal_sound_speed_of_a_polycrystal_in_km/s": 8.37, "shear_sound_speed_of_a_polycrystal_in_km/s": 5.12, "Debye_mean_of_the_sound_speeds_in_km/s": 5.65, "highest_sound_speed_in_any_direction_in_km/s": 8.48, "lowest_sound_speed_in_any_direction_in_km/s": 5.02, "acoustic_impedance_of_a_polycrystal_in_MRayl": 54.8, "Debye_temperature_from_the_elastic_constants_in_K": 714, "least_lattice_thermal_conductivity_at_300_K_by_Cahill's_model_in_W/(m_K)": 1.39, "lattice_thermal_conductivity_at_300_K_by_Slack's_formula_in_W/(m_K)": null}, "structure": {"cell": {"a": 4.712}, "sites": [["Zr", "4a", 0, 0, 0], ["C", "4b", 0.5, 0.5, 0.5]], "relaxed_in": "r²SCAN", "starting_structure": "a measured one from the Crystallography Open Database"}, "notes_on_the_results": {"notes": ["Sound, from the elastic constants by VASP's r²SCAN: in a polycrystal 8.37 km/s lengthwise and 5.12 in shear, from a bulk modulus of 230 GPa, a shear modulus of 172 GPa and a density of 6.55 g/cm³. Its acoustic impedance is 54.8 MRayl.", "The three waves' speeds in km/s are 8.48, 5.02 and 5.02 along a. Over all directions they range from 5.02 to 8.48.", "Debye temperature: 714 K, from a mean speed of 5.65 km/s, which is over the single crystal's directions and weights the slowest waves most.", "Cahill's model gives 1.39 W/(m K) at 300 K for the conductivity that its lattice would have as a glass, which is roughly the least that it could have.", "In r²SCAN it is a metal, whose electrons carry and scatter heat, so Slack's estimate is left out."]}, "run_times": {"this_calculation": ["The learned potential PET-OMat, finite-difference Hessian to precondition DFT's relaxation, 2 runs (2 atoms): 1 s each on 4 vCPUs (AMD EPYC).", "VASP, r²SCAN relaxation in a fixed cell for the elastic constants, 2 runs (2 atoms, 25×25×25 k-mesh, 1 step): 98 s to 3.5 min each on 16 vCPUs (AMD EPYC).", "Together these used 83 vCPU-minutes."]}}